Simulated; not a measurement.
{"formula": "Mg3Al2Si3O12", "space_group": "Ia-3d", "property": "an insulator's quasiparticle gap, as photoemission measures it", "method": {"name": "G₀W₀, starting from the crystal as relaxed in r²SCAN", "program": "dft", "settings": {"start": "HSE06"}, "as_run": ["G₀W₀ from HSE06, by the DFT code, on the structure that r²SCAN relaxed in the DFT code, with the screening's full dependence on frequency and without spin–orbit coupling or phonons."], "by_quantity": ["band gap, least direct gap: G₀W₀ from HSE06"], "in_general": "One step of many-body perturbation theory corrects a starting functional's band edges for screened exchange and correlation. Excitons, phonons and spin–orbit coupling, which usually lower absorption edges, are left out. Started from r²SCAN it averaged 0.1 eV above 24 simple solids' measured gaps, and started from HSE06 0.3, scattering by 0.2. From r²SCAN, shallow filled d levels left gaps too narrow, by 1.4 eV in CuCl and 0.5 in ZnO, probably partly because our basis is incomplete. The DFT code calculates the quasiparticle levels. Our own scripts extrapolate them in plane waves and k-points, interpolate the corrections onto the crystal's denser bands, and for heavy atoms may estimate spin–orbit coupling from its effect in r²SCAN.", "caveats": ["Those differ slightly, which adds to the error of any difference between the runs, and can by itself fail a check."]}, "notes": ["G₀W₀ from HSE06, by the DFT code, on the structure that r²SCAN relaxed in the DFT code, with the screening's full dependence on frequency and without spin–orbit coupling or phonons."], "values": {"band_gap_by_G₀W₀_from_HSE06_in_eV": 9.04, "least_direct_gap_by_G₀W₀_from_HSE06_in_eV": 9.09, "excess_of_the_least_direct_gap_over_the_band_gap_by_G₀W₀_from_HSE06_in_eV": 0.06}, "structure": {"cell": {"a": 11.449}, "sites": [["Mg", "24c", 0.125, 0, 0.25], ["Al", "16a", 0, 0, 0], ["Si", "24d", 0.375, 0, 0.25], ["O", "96h", 0.033, 0.5506, 0.3467]], "relaxed_in": "r²SCAN", "starting_structure": "a measured one from the Crystallography Open Database"}, "notes_on_the_results": {"notes": ["Band gap by G₀W₀: 9.04 eV, indirect, from H to Γ. The least direct gap is 9.09 eV, at Γ. Other k-points, in another valley or along a flat band, lie so near an edge in energy that whether the gap is direct is too close to tell. Taken at face value, the valence band is 0.03 eV lower at a point near k = (0.5, 0.1, 0) than at H. Here k is in the reciprocal axes of the conventional cell.", "In HSE06, G₀W₀'s two edge states lie 7.06 eV apart. With bare exact exchange in place of HSE06's exchange and correlation they would lie 16.0 eV apart, so screening takes back 7.0 eV. The quasiparticles' weights Z are 0.83 at the top and 0.88 at the bottom.", "Convergence: 8 k-points, with the screening and the empty bands cut off at 100 eV, give an unconverged 8.45 eV. Extrapolating the mesh, from 2 and 8 points, changes that by −0.01 eV. Extrapolating the basis, by runs with harder PAW files and cutoffs of up to 260 eV on a coarser mesh, from r²SCAN, and by a remainder that is fitted to higher cutoffs in small cells, changes it by +0.60 eV. The numerical error is about ±0.09 eV, mostly from the basis."], "on_the_method": {"caveats": ["The numerical error is about ±0.09 eV, mostly from the basis."], "uncertainty_of_the_calculation": {"band gap": "0.09 eV"}}}, "run_times": {"this_calculation": ["G₀W₀@HSE06 quasiparticle energies with their ground state (80 atoms, 2 k-points, 1,944 bands, 100 eV screening cutoff): 1.7 min on 16 vCPUs (Intel Xeon).", "G₀W₀@HSE06 quasiparticle energies with their ground state (80 atoms, 2×2×2 k-mesh, 1,944 bands, 100 eV screening cutoff): 68 s on 60 vCPUs (AMD EPYC).", "G₀W₀@r²SCAN quasiparticle energies with their ground state (80 atoms, 1 k-point, 1,944 bands, 100 eV screening cutoff): 36 s on 4 vCPUs (AMD EPYC).", "G₀W₀@r²SCAN quasiparticle energies with their ground state (80 atoms, 1 k-point, 2,105 bands, 105 eV screening cutoff): 3.8 min on 16 vCPUs (AMD EPYC).", "G₀W₀@r²SCAN quasiparticle energies with their ground state, 2 runs (80 atoms, 1 k-point): 5.2 min (3,883 bands, 165 eV screening cutoff) and 81 min (7,415 bands, 260 eV screening cutoff) on 60 vCPUs (AMD EPYC).", "Together these used 89 vCPU-hours."]}}